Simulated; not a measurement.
{"property": "capture of carriers at a defect's level", "host": "α-Al₂O₃", "formula": "Al2O3", "space_group": "R-3c", "defect": "Mg on a site of Al next to N on a site of O", "symbol": "Mg_Al–N_O", "level": "(+2/+1)", "method": "Every value is calculated by DFT, and not measured, in our plane-wave PAW DFT code. Each is under its method's name: the screened hybrid HSE06; DD-r²SCAN, which is r²SCAN with a share of 1/ε∞ = 0.322 of unscreened exact exchange; the middle-range hybrid HISS; or plain r²SCAN, whose gap is too narrow. The cell has 190 sites, on r²SCAN's lattice, with one mean-value k-point and smooth cutoffs centred on 510 eV (HSE06 and HISS) and 540 eV (DD-r²SCAN and r²SCAN). Each charge's start came from a search of many sites, shapes and spins in r²SCAN and HSE06, on an earlier build. HSE06 relaxed those starts. To find two states that a downhill path joins, one charge's structure is then given the other charge and relaxed. Each method relaxed both states at those spins, and followed each along the line through the minima, with closed shells kept unpolarised. Lower electronic states were searched for at both minima's structures, and not at the other points. The points take a looser SCF tolerance than the default, which moved a test's energy by under 0.2 meV. Where the carrier leaves its orbital on the defect, the difference of the two curves is extended as a straight line. Levels have Kumagai and Oba's correction (Phys. Rev. B 89, 195205), and count from that method's own band edges. The ions beyond the cell are added, as a second vibration that a point charge displaces, to the relaxation energies, Huang–Rhys factors, light, barriers and cross-sections. Cross-sections follow Alkauskas, Yan and Van de Walle (Phys. Rev. B 90, 075202), on each method's anharmonic curves. All take HSE06's electron–phonon coupling with the bands within 26 meV of the edge, uncorrected for the cell's charge, and a point charge's Sommerfeld factor at HSE06's harmonic mean mass. That analysis is by our own code. There is no spin–orbit coupling, dispersion term, vibrational entropy or narrowing of the gap by vibrations.", "lab_check": {"result": "This kind missed most of the marks that were set before it was compared with measurements. Only its levels passed. The figures are HSE06's, mostly for Si, Ge and GaN, and no gate oxide or silicon nitride was checked.", "levels": "Passed in HSE06 and DD-r²SCAN, and missed in the other two. 55 of 57 were found, and missed by 0.13 eV on average (10% of the gap), and by up to 0.67. DD-r²SCAN's missed by 0.13, HISS's by 0.18 and r²SCAN's by 0.28. Differences within a host missed by 0.14 eV, which is 90% of their mean size, though those over 0.2 eV had the right sign in 93% of pairs. The only three in oxides (Ga₂O₃ and ZnO) were all about 0.4 eV too shallow (34 to 71% of their depth). HSE06's gaps of GaN and AlN are 8% too narrow, and the other hybrids' 5 to 16% too wide. Oxides' gaps may be further off.", "relaxation_energies": "Missed. 20 were too large by 0.17 eV on average (53% of the measured mean), as an offset and not a factor, and the other hybrids' were larger still. In GaN about 0.07 eV of that comes from how the measured ones are defined. Changes within a host were good to 28%, and those over 0.1 eV had the right sign in 96% of pairs. Ten phonon energies were 37% too low, largely as they leave out the ions beyond the cell.", "light": "Missed. All 16 energies were too low, by 0.45 eV on average (17%; DD-r²SCAN's missed by 12% and HISS's by 11%) and by up to 1.3 in ZnO, though changes over 0.2 eV within a host all had the right sign. Ten widths in GaN were within 11% on average, but their order was unreliable.", "cross_sections": "Missed badly. 30 of 44 got a value. The 16 that release under three times their relaxation energy were off by a median factor of 10, and by up to 10⁵. The other 14 were off by a median factor of about 6,000, and by up to 10¹⁰ or more, nearly all too low, as were all 7 at attractive centres.", "barriers": "Missed. The cross-sections' own had a value for only 11, which missed by 0.02 eV on average, or as much as their size. Of the 16 classical barriers on the curves, 8 were under 0.1 eV, and the rest were 0.12 to 2.3 eV. So a high barrier or a small cross-section here doesn't show that the real capture is slow."}, "known_error": "A random sample, of 69 levels of 25 defects, was repeated in HSE06 in a cell about twice as large, at one k-point. In gaps over 2 eV the levels moved by 0.3% of the gap on average, the relaxation energies by 1.5% of their mean and the barriers by 5% of theirs. In narrower gaps those were 1.3%, 7% and 27%, the last mostly in a few cases. Cross-sections typically moved under twofold, but at worst by over 10⁵ (in Ge). By the later, fuller set of those repeats, about one in nine distances between the minima, and one in seven Huang–Rhys factors, moved by 10% or more. Searching 26 crossings in all coordinates changed their barriers by about 20% of their mean, and lowered 5 by over 0.1 eV. In a small cell, VASP's HSE06 repeated 172 sums of the two relaxation energies to 0.3% of their mean in the wider gaps, and to 0.5% in the narrower. In one more it ended in another electronic state, and was 55% higher. A barrier that rests on an extended curve is rough. Searching 61 defects again, with three times the random moves, found a lower state at 7 of their 183 stable charges (4%).", "definitions": "Q is the mass-weighted distance along the straight line from the higher charge's minimum (x = 0) to the lower's (x = 1). A charge's relaxation energy is its energy at the other's structure above its own minimum. Its phonon energy is from the cell's curvature along Q about that minimum, and its Huang–Rhys factor counts the phonons in its relaxation. A barrier on the curves is the least classical energy at which the two states meet, with the carrier at its band's edge. Tunnelling or a crossing off the line can make a real activation energy far lower, and a repulsive centre's field adds to it. Marcus's is (released − λ)²/4λ, for the mean relaxation energy λ, where the two are within twofold. A capture is inverted if it releases more than the final charge's relaxation energy. Light's energies are vertical ones, between the level and that band's edge. They're given where they lie in the gap and both charges keep the carrier on the defect, and don't show that it glows. A width is at half height, for a Gaussian. It takes one vibration along the line for all those in the cell, and so is narrower than they would give wherever soft and stiff ones both take part. A cross-section is for direct capture by many phonons alone, into one final structure, and is the coefficient over √(3kT/m), with the density-of-states mass. It leaves out capture through excited or hydrogen-like states, other vibrations, Auger capture and light, so a real one can be far larger. The carrier is taken to be in its band, though many oxides trap holes by themselves. A host's atom between the sites, with an empty site beside it, has sometimes just swung aside by about 1 Å, with its bonds whole. A small v is a vacancy.", "notes_with_values_in_HSE06_unless_they_name_another_method": ["Some of these results are doubtful; see the notes after them."], "band_gap_eV": {"HSE06": 8.11, "DD-r²SCAN": 10.15, "HISS": 9.45, "r²SCAN": 7.15}, "level_above_valence_band_eV": {"HSE06": 0.42, "DD-r²SCAN": 1.12, "HISS": 0.79, "r²SCAN": -0.06}, "distance_between_the_minima_u½Å": {"HSE06": 1.93, "DD-r²SCAN": 1.9, "HISS": 1.85, "r²SCAN": 1.35}, "longest_move_of_an_atom_Å": {"HSE06": 0.2, "DD-r²SCAN": 0.21, "HISS": 0.2, "r²SCAN": 0.2}, "part_of_each_relaxation_energy_from_ions_beyond_the_cell_eV": 0.39, "states": [{"charge": 2, "net_spin_μB": 0, "structure_in_HSE06": "One O lies between the sites, with 1 N at 1.27 Å, 1 Mg at 2.02 Å, 2 Al at 2.08 to 2.32 Å and 4 O at 2.41 to 2.60 Å. One N lies 0.79 Å from a 4-fold site of O, with 1 O at 1.27 Å, 2 Al at 1.95 to 2.10 Å and 1 Mg at 2.34 Å. One Mg lies on a 6-fold site of Al, with 5 O at 1.83 to 2.18 Å and 1 N at 2.34 Å. A 4-fold site of O is empty, 1.02 Å from the O, 2.27 Å from the N and 2.02 Å from the Mg.", "relaxation_is_a_rough_one_from_an_extended_curve_in": "r²SCAN", "relaxation_energy_eV": {"HSE06": 1.29, "DD-r²SCAN": 1.55, "HISS": 1.59, "r²SCAN": 1.13}, "phonon_energy_meV": {"HSE06": 53, "DD-r²SCAN": 60, "HISS": 62, "r²SCAN": 61}, "Huang_Rhys_factor": {"HSE06": 21.0, "DD-r²SCAN": 23.0, "HISS": 23.0, "r²SCAN": 16.0}}, {"charge": 1, "net_spin_μB": 1, "structure_in_HSE06": "One N lies 0.66 Å from a 4-fold site of O, with 1 O at 1.41 Å, 2 Al at 1.93 to 2.06 Å and 1 Mg at 2.15 Å. One Mg lies on a 6-fold site of Al, with 5 O at 1.85 to 2.22 Å and 1 N at 2.15 Å. Those two atoms are 2.15 Å apart. Of the host's other atoms, these have drawn apart: O–Al from 1.97 to 2.91 Å.", "relaxation_energy_eV": {"HSE06": 1.74, "DD-r²SCAN": 1.88, "HISS": 1.88, "r²SCAN": 1.39}, "phonon_energy_meV": {"HSE06": 52, "DD-r²SCAN": 56, "HISS": 57, "r²SCAN": 65}, "Huang_Rhys_factor": {"HSE06": 29.0, "DD-r²SCAN": 30.0, "HISS": 30.0, "r²SCAN": 19.0}}], "electron_capture": {"reaction": "Mg_Al–N_O(+2) + e⁻ → Mg_Al–N_O(+1)", "centre": "attractive", "energy_released_eV": {"HSE06": 7.69, "DD-r²SCAN": 9.02, "HISS": 8.66, "r²SCAN": 7.21}, "barrier_on_the_curves_eV": {"HSE06": "over 2.5", "DD-r²SCAN": "over 2.5", "HISS": "over 2.5", "r²SCAN": "over 2.5"}, "Marcus's_barrier_eV": {"HSE06": "over 2.5", "DD-r²SCAN": "over 2.5", "HISS": "over 2.5", "r²SCAN": "over 2.5"}, "emitted_light_eV": {"HSE06": 5.95, "DD-r²SCAN": 7.14, "HISS": 6.77, "r²SCAN": 5.82}, "its_width_at_0_K_eV": {"HSE06": 0.85, "DD-r²SCAN": 0.88, "HISS": 0.88, "r²SCAN": 0.83}, "doubts_on_the_cross_section": "In HSE06 the capture releases over three times its relaxation energy, where one vibration gives far too little, and other routes usually take over. An attractive centre often captures much faster through its hydrogen-like states.", "direct_multiphonon_cross_section_at_300_K_cm²": {"HSE06": "under 1e-24", "DD-r²SCAN": "under 1e-24", "HISS": "under 1e-24", "r²SCAN": "under 1e-24"}, "in_HSE06": {"coupling_eV_per_u½Å": 0.03, "coupling_taken_at": "Mg_Al–N_O(+1)", "Sommerfeld_factor_at_300_K": 20.0}}, "hole_capture": {"reaction": "Mg_Al–N_O(+1) + h⁺ → Mg_Al–N_O(+2)", "centre": "repulsive", "energy_released_eV": {"HSE06": 0.42, "DD-r²SCAN": 1.12, "HISS": 0.79, "r²SCAN": -0.06}, "barrier_rests_on_an_extended_curve_in": "r²SCAN", "barrier_on_the_curves_eV": {"DD-r²SCAN": 0.04}, "Marcus's_barrier_eV": {"HSE06": 0.2, "DD-r²SCAN": 0.05, "HISS": 0.13, "r²SCAN": 0.34}, "absorbed_light_that_frees_the_carrier_eV": {"HSE06": 2.16, "DD-r²SCAN": 3.01, "HISS": 2.67, "r²SCAN": 1.33}, "direct_multiphonon_cross_section_at_300_K_cm²": {"HSE06": 2.8e-20, "DD-r²SCAN": 4e-18, "HISS": 2.3e-19, "r²SCAN": 5e-23}, "its_range_among_the_hybrids_in_decades": 2.2, "in_HSE06": {"coupling_eV_per_u½Å": 0.032, "coupling_taken_at": "Mg_Al–N_O(+2)", "Sommerfeld_factor_at_300_K": 0.0013, "coefficient_at_300_K_cm³_per_s": 2.3e-13, "cross_section_cm²": {"150 K": 9e-22, "450 K": 2.3e-19}, "its_activation_energy_near_300_K_eV": 0.14}}, "agreement_between_methods": {"the_level_lies": {"in the gap's lower half": "HSE06, DD-r²SCAN and HISS", "outside the gap": "r²SCAN"}, "the_lower_barrier_on_the_curves_is": {"the hole's": "HSE06, DD-r²SCAN, HISS and r²SCAN"}, "the_electron's_capture_is": {"inverted": "HSE06, DD-r²SCAN, HISS and r²SCAN"}, "the_hole's_capture_is": {"not inverted": "HSE06, DD-r²SCAN, HISS and r²SCAN"}, "range_of_λ_among_the_hybrids_as_percent_of_its_mean": 14}, "atoms_in_HSE06": {"orbital_that_takes_the_carrier": "By Löwdin's projections at x = 0.5 and one k-point, which can make like atoms differ, it has 54% on N1 (mostly p), 16% on O1 (mostly p) and 10% on O6 (mostly p), and 2% on the half of the atoms that is furthest from the defect.", "columns": "atom | place at x = 0, in Å from the defect's middle | move to x = 1, in Å | moments at x = 0 and 1, in μB | Bader charges likewise", "nearest_atoms": ["N1 | -0.92 0.27 0.90 | 0.19 0.05 0.02 | 0.00 0.64 | -0.37 -0.77", "O1 | -0.42 -0.41 -0.06 | 0.16 -0.06 -0.11 | 0.00 0.11 | -0.84 -1.05", "Mg1 | 1.12 0.91 -0.06 | -0.02 0.02 0.01 | 0.00 0.02 | 1.74 1.74", "O2 | 2.79 0.85 -0.81 | -0.01 0.01 0.00 | 0.00 0.00 | -1.72 -1.72", "O3 | -0.09 2.18 -0.83 | 0.02 0.04 -0.03 | 0.00 0.00 | -1.71 -1.72", "Al1 | -1.46 -0.83 2.41 | -0.04 0.04 -0.11 | 0.00 0.02 | 2.58 2.58", "O4 | 1.66 1.97 1.47 | 0.04 0.02 0.00 | 0.00 0.01 | -1.71 -1.71", "Al2 | -1.64 -0.58 -1.73 | 0.07 -0.02 0.10 | 0.00 0.01 | 2.58 2.59", "Al3 | -1.54 2.21 0.39 | 0.06 -0.05 0.01 | 0.00 0.01 | 2.58 2.58", "Al4 | 1.00 -2.13 -2.19 | 0.01 0.00 0.00 | 0.00 0.00 | 2.57 2.58", "Al5 | 0.97 -2.09 0.72 | -0.03 0.07 -0.04 | 0.00 0.01 | 2.58 2.58", "O5 | 1.63 -0.55 1.47 | 0.05 -0.01 0.02 | 0.00 0.03 | -1.70 -1.70", "O6 | -2.99 -0.53 1.36 | -0.12 -0.04 0.05 | 0.00 0.04 | -1.54 -1.70", "O7 | -2.32 0.92 -0.91 | 0.04 -0.02 0.05 | 0.00 0.04 | -1.70 -1.70", "O8 | 0.04 -0.64 3.56 | -0.01 -0.01 -0.01 | 0.00 0.01 | -1.72 -1.72"]}, "curves_in_HSE06": {"columns": "x | Q in u½Å | the cell's energy in eV above its own minimum, of Mg_Al–N_O(+2) | of Mg_Al–N_O(+1). Brackets mark a point that the curve leaves out, as one charge's electrons are changing their state there or before it, and a dash one that wasn't obtained.", "points": ["-1.27 | -2.44 | 2.624 | 8.074", "-0.96 | -1.85 | 1.423 | 5.832", "-0.66 | -1.27 | 0.625 | 4.015", "-0.36 | -0.69 | 0.171 | 2.591", "0.00 | 0.00 | 0.000 | 1.349", "0.25 | 0.48 | 0.071 | 0.737", "0.50 | 0.96 | 0.264 | 0.319", "0.75 | 1.44 | 0.547 | 0.078", "1.00 | 1.93 | 0.891 | 0.000", "1.33 | 2.57 | 1.398 | 0.131", "1.72 | 3.30 | (2.031) | 0.591", "2.11 | 4.07 | (2.800) | 1.395", "2.53 | 4.87 | – | 2.596"]}, "host_crystal": {"primitive_cell_Å": ["-4.7596 0.0000 0.0000", "2.3798 -4.1219 0.0000", "-2.3798 1.3740 4.3321"], "supercell_matrix": [[-2, -3, -1], [0, 2, -1], [3, 0, -1]], "nearest_image_Å": 12.7, "means_over_directions_in_r²SCAN": {"optical_permittivity": 3.1, "static_permittivity": 10.1, "mean_longitudinal_optical_phonon_meV": 108}, "masses_of_one_band_and_valley_in_HSE06": {"electron": {"density_of_states": 0.38, "harmonic_mean": 0.38}, "hole": {"density_of_states": 2.1, "harmonic_mean": 0.9}}}, "notes_on_the_results": {"notes_with_values_in_HSE06_unless_they_name_another_method": ["This Mg_Al–N_O(+2) lies 1.11 eV above the lowest that was found at that charge, and so is metastable. The level between the two charges' lowest states is at 1.53 eV from the valence band's edge.", "At its own structure Mg_Al–N_O(+2) has a lower electronic state than the one whose values are given: by 0.09 eV in HSE06 (net spin 0 μB), 0.31 eV in DD-r²SCAN (net spin 2 μB) and 0.19 eV in HISS (net spin 2 μB).", "At the other charge's structure Mg_Al–N_O(+2) has a lower electronic state than the one whose values are given: by 0.31 eV in HSE06 (net spin 2 μB), 0.58 eV in DD-r²SCAN (net spin 2 μB) and 0.47 eV in HISS (net spin 2 μB).", "In r²SCAN the level lies outside the gap, so one of the two charges would give up its carrier to a band."]}, "run_times": ["HSE06 relaxation and search for lower electronic states in our DFT code, 4 runs (190 atoms): 21 to 168 s each on one H100.", "HSE06 in our DFT code: both charges' relaxations, the points of both curves, and the searches for lower electronic states (190 atoms): 332 s on one H100.", "HSE06 relaxation of the perfect supercell, and band edges in the primitive cell, in our DFT code (190 atoms): 22 s on one H200.", "HSE06 electron–phonon couplings with the band edges in our DFT code (190 atoms): 110 s on one H100.", "DD-r²SCAN in our DFT code: both charges' relaxations, the points of both curves, and the searches for lower electronic states (190 atoms): 357 s on one H100.", "DD-r²SCAN relaxation of the perfect supercell, and band edges in the primitive cell, in our DFT code (190 atoms): 14 s on one H200.", "HISS in our DFT code: both charges' relaxations, the points of both curves, and the searches for lower electronic states (190 atoms): 336 s on one H100.", "HISS relaxation of the perfect supercell, and band edges in the primitive cell, in our DFT code (190 atoms): 28 s on one H200.", "r²SCAN in our DFT code: both charges' relaxations, the points of both curves, and the searches for lower electronic states (190 atoms): 1,084 s on 32 vCPUs (AMD EPYC 9755).", "r²SCAN relaxation of the perfect supercell, and band edges in the primitive cell, in our DFT code (190 atoms): 12 s on 32 vCPUs (AMD EPYC)."]}